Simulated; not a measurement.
{"formula": "NaCeP2Se6", "space_group": "P2_1/c", "property": "relaxed structure and ground state", "method": {"name": "PBE+D3", "program": "dft", "in_general": "The crystal is relaxed with density functional theory in a plane-wave PAW code, using PBE+D3, with spin. That is PBE, a GGA functional, with the D3(BJ) correction for dispersion forces. DFT starts from a learned potential's guess (PET-MAD or PET-OMat) where that lies near the starting structure, and from the starting structure too where the guess goes far. A few collinear magnetic orders are tried wherever a moment survives, and the relaxation keeps the starting symmetry unless such an order lowers it. All this is at 0 K, for perfectly ordered crystals, without zero-point energy, spin–orbit coupling or a Hubbard U."}, "notes": ["Ce's 4f electrons are in the valence. Functionals often place such levels poorly, and we haven't tested PBE+D3 on them."], "caution": "Some of these results are doubtful; see the notes after them.", "structure": {"cell": {"a": 11.966, "b": 7.608, "c": 11.57, "beta": 111.64}, "sites": [["Na", "4e", 0.142, 0.1069, 0.3773], ["Ce", "4e", 0.3413, 0.6068, 0.587], ["P", "4e", 0.1903, 0.6132, 0.2468], ["P", "4e", 0.3187, 0.101, 0.7485], ["Se", "4e", 0.0811, 0.5001, 0.343], ["Se", "4e", 0.109, 0.7029, 0.0525], ["Se", "4e", 0.2002, 0.2041, 0.1244], ["Se", "4e", 0.3093, 0.6743, 0.8526], ["Se", "4e", 0.4071, 0.2006, 0.9408], ["Se", "4e", 0.4505, 0.5278, 0.1815]], "relaxed_in": "PBE+D3", "starting_structure": "a measured one from the Crystallography Open Database", "before_relaxation": {"space_group": "P2_1/c", "cell": {"a": 12.142, "b": 7.698, "c": 11.74, "beta": 111.55}, "sites": [["Na", "4e", 0.1402, 0.1071, 0.3767], ["Ce", "4e", 0.3431, 0.6059, 0.5885], ["P", "4e", 0.1934, 0.6123, 0.249], ["P", "4e", 0.3186, 0.0991, 0.7478], ["Se", "4e", 0.0863, 0.5017, 0.3432], ["Se", "4e", 0.1132, 0.7015, 0.0594], ["Se", "4e", 0.2031, 0.2074, 0.1269], ["Se", "4e", 0.3101, 0.6794, 0.8541], ["Se", "4e", 0.4062, 0.1951, 0.9365], ["Se", "4e", 0.4485, 0.5257, 0.182]]}}, "values": {"volume_Å3_per_atom": 24.48, "density_g_per_cm3": 4.74, "formation_energy_eV_per_atom": -0.751, "band_gap_eV": 0.25, "least_direct_gap_eV": 0.25, "magnetic_order": "ferromagnetic", "net_spin_moment_μB_per_formula_unit": 1.0, "largest_atomic_spin_moment_μB": 0.98}, "measured": ["Measured at an unlisted temperature: a = 12.142 Å, b = 7.698 Å, c = 11.740 Å and β = 111.55° (Aitken et al., Inorganic Chemistry, 2001; COD 4317421). The relaxed volume is 4.1% smaller. In the measured cell, the relaxed fractional coordinates put every atom within 0.08 Å of its measured place."], "notes_on_the_results": {"notes": ["Relaxed NaCeP₂Se₆: space group P2_1/c, 40 atoms in the primitive cell, 24.48 Å³ per atom, 4.74 g/cm³", "Neighbours: Na has 8 Se at 3.02 to 3.47 Å. Ce has 9 Se at 3.03 to 3.44 Å. P1 and P2 have 3 Se at 2.18 to 2.23 Å and 1 P at 2.24 Å. Se1 has 1 P at 2.18 Å, 2 Na at 3.04 and 3.07 Å and 1 Ce at 3.44 Å. Se2 and Se3 have 1 P at 2.18 to 2.20 Å, 1 Ce at 3.03 Å and 2 Na at 3.04 to 3.47 Å. Se4 and Se5 have 1 P at 2.20 to 2.21 Å, 1 Na at 3.02 to 3.32 Å and 2 Ce at 3.08 to 3.27 Å. Se6 has 1 P at 2.23 Å and 2 Ce at 3.08 and 3.09 Å. The shortest Ce–P distance is 3.68 Å and Na–P 3.70 Å.", "Formation energy: −0.751 eV per atom, from bcc Na (space group Im-3m), fcc Ce (space group Fm-3m), black P (space group Cmce; measured enthalpies usually start from red P or else from white P, which lies higher) and trigonal Se (space group P3_121).", "Magnetism: undecided, since the lowest states are too close to rank with confidence. One has opposed spins and no net moment, and the results here are for another, which is ferromagnetic, with a net moment of 1.00 μB per formula unit (μ₀M = 0.048 T). The pairs that Se bridges at over 140° are Ce–Se–Ce at 6.18 Å (153°). The moments within atomic spheres, whose radii are about 0.4 of each atom's shortest bond and so grow with it, are Ce 0.98 μB.", "This is the lowest state found from 14 collinear starts. On the structure relaxed from parallel spins, rougher runs with fewer k-points give the states these energies in meV per Ce, by the share of Ce–Ce pairs that are opposed: parallel, 0; all at 5.17 Å, half at 5.71 Å, half at 6.18 Å and all at 7.83 Å, +0.8; all at 5.17 Å, half at 5.71 Å, half at 6.18 Å and none at 7.83 Å, +0.9; all at 5.17 Å, all at 5.71 Å, none at 6.18 Å and none at 7.83 Å, +1.1; none at 5.17 Å, all at 5.71 Å, all at 6.18 Å and none at 7.83 Å, +8.8. With the full k-points, and relaxed only where that promised a gain, the best other state lies 0.8 meV per Ce higher. The list leaves out further states, from +8.4 up.", "Band gap (PBE+D3): 0.25 eV, direct, at a point near k = (0, 0.28, 0). Both edges belong to the majority spin. The valence bands are as high at Γ, to within 0.01 eV. Here k is in the reciprocal axes of the conventional cell."]}, "run_times": {"this_calculation": ["The learned potential PET-MAD, first guess at the structure, which DFT may not use (40 atoms): 13 s on 4 vCPUs (Intel Xeon).", "PBE+D3 single point, 18 runs (spin-polarised): from 5.2 min (80 atoms, 8 k-points, light settings) to 59 min (40 atoms, 18 k-points, light settings) on 16 vCPUs, summing to 4.1 h.", "PBE+D3 single point, 5 runs (spin-polarised): from 10 min (40 atoms, 48 k-points) to 34 min (80 atoms, 30 k-points) on 32 vCPUs, summing to 2.1 h.", "PBE+D3 single point (40 atoms, 18 k-points, light settings): 39 s on 4 vCPUs (AMD EPYC).", "PBE+D3 relaxation, with its SCF unconverged (40 atoms, 24 k-points, spin-polarised): 6.6 min on 16 vCPUs (Intel Xeon).", "PBE+D3 relaxation (40 atoms, 24 k-points, spin-polarised, 8 steps): 59 min on 16 vCPUs (AMD EPYC).", "PBE+D3 single point, with its SCF unconverged, 2 runs (40 atoms, spin-polarised): 5.2 min (48 k-points) and 8.2 min (60 k-points) on 16 vCPUs (AMD EPYC).", "PBE+D3 single point, with its SCF unconverged (80 atoms, 30 k-points, spin-polarised): 20 min on 32 vCPUs (AMD EPYC).", "PBE+D3 single point, out of memory (80 atoms, 30 k-points, spin-polarised): 1 s on 32 vCPUs (AMD EPYC).", "PBE+D3 single point with band energies, with its SCF unconverged, 2 runs (40 atoms, 60 k-points, spin-polarised): 7.9 min (bands at 64 k-points) and 16 min (bands at 21 k-points) on 16 vCPUs.", "PBE+D3 single point with band energies, 2 runs (40 atoms, 60 k-points, spin-polarised): 13 min (bands at 21 k-points) and 32 min (bands at 64 k-points) on 16 vCPUs (Intel Xeon).", "s-dftd3, D3 dispersion energies at several volumes (40 atoms): 1 s on 4 vCPUs (Intel Xeon).", "Together these used 185 vCPU-hours."]}}